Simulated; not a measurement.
{"film": "amorphous InGaZnO₄ (cooled at 270 K/ps)", "defect": "an oxygen vacancy", "method": "Plane-wave PAW DFT in VASP 6.6.1, with the potentials In_d, Ga_d_GW, Zn, O and H, at 450 eV, in a periodic amorphous cell of about 72 metal atoms, made self-consistent at the one k-point (¼, ¼, ¼). Each run begins with a rough one in PBEsol, which in a charged cell gives a BRMIX warning, as it starts from neutral atoms. Every run is a single point at a structure that r²SCAN relaxed in our DFT code, in a cell that a learned potential had quenched. A defect's structure is a minimum from a search about one site. It needn't be the lowest there, nor its charge the stable one. The cell has one defect for about 100 O, and a uniform background cancels any charge. Its O are matched to the perfect film's by the least movement, which also names any vacant site, and a distance from the defect is from the nearest of that site and its H. r²SCAN and LAK are meta-GGAs, and HSE06 is a screened hybrid. A shift is a core electron's binding energy, as XPS sees it, less its element's mean in the perfect cell. An initial-state shift has no hole, and is that of the depth of r²SCAN's 1s level, for the metals too. A shift with the hole comes from the cost in total energy of taking an electron from one atom's O 1s, In 3d, Ga 2p or Zn 2p shell and out of the cell, while the valence electrons relax, without spin, and the atoms and the other core electrons are held. That cost less the 1s level's depth is set against its mean over eight O, or two atoms of that metal, drawn at random from the perfect cell, and the difference is added to the initial-state shift. A defect's cell is aligned with the perfect one on the levels of the half of the atoms that lie furthest from the defect. The atoms described are any hydroxyl's O, the nearest metal to any H on metal and, where electrons are trapped, the nearby metal or pair of metals whose spheres gain most s electrons in r²SCAN. Beside an H, those must also match the metals that hold the electrons in our DFT code. If that leaves no O or no metal, the most changed one is added, which is that within 4 Å whose 1s level the defect moves most, up or down. In, Ga and Zn count as bonded to O within 2.65, 2.35 and 2.5 Å, and to H within 2.45, 2.2 and 2.25, and H to O within 1.3.", "film's_making": "The film is modelled by 8 cubic, periodic and stoichiometric cells of 168 atoms, with no surface and no hydrogen of their own. A learned potential cooled each from a melt, at 270 K/ps from 1,900 to 700 K, at no pressure. r²SCAN relaxed the cells to zero pressure, though a cube keeps a shear stress of about 1 GPa, and aged them: it put a vacancy (neutral, and +2) or a proton at each O, or a hydride beside each metal atom, relaxed, undid that and relaxed again, and kept any form that was over 0.04 eV lower with no O–O or metal–metal bond. A wider search can still find lower ones. A sputtered or ALD film isn't made so, and its structure may differ.", "known_errors": "An initial-state shift can have the wrong sign beside a defect: in our first 450 or so defects, r²SCAN's hole added 0.4 to 1.0 eV at a hydroxyl, and took 0.3 to 1.0 eV from a metal with trapped electrons, 0.2 ± 0.1 from a hydride's metal and 0.1 ± 0.2 from an O beside a vacancy. Beside a charged defect that was alone, with no free carriers, the shifts would be roughly 0.2 eV higher for each positive charge and lower for each negative one, which can be 100% of them, and that isn't added. The few drawn atoms leave the zero of the shifts with a hole unsure by about 0.04 eV, or 8% of a shift of 0.5 eV. In five defects' cells, a cutoff of 600 eV or four k-points moved r²SCAN's shifts by at most 0.01 eV, or 2% of their mean size. Between gases, such shifts were within about 5% of those of PySCF with all electrons, though each metal had only two or three gases. No larger cell was tried, and no second code has repeated a film.", "lab_check": "Against hydroxyls' measured O 1s shifts in eight crystalline hydroxides and oxyhydroxides, r²SCAN's were 14% (0.16 eV) off on average, mostly too small, which passes our bar of 25%. LAK's and HSE06's were 12% off. In amorphous InGaZnO₄, ZnGa₂O₄ and ZnAl₂O₄, seven separations of O 1s from a metal's line, less the same in that metal's own oxide, were 92% (0.23 eV) off in r²SCAN, which misses that bar, though the sources themselves scatter by 0.1 to 0.3 eV. The shifts of metal–metal bonds in GaSe and InSe had the right sign and were 33% too small, but are too few for a test. No shift at a vacancy or a hydride was checked.", "series": "XPS shifts: oxygen vacancies in amorphous InGaZnO₄ (cooled at 270 K/ps)", "cell": {"name": "cell 1, site 88", "atoms_with_no_defect": "In24 Ga24 Zn24 O96", "side_Å": 13.06, "film's_density_g/cm³": 5.75}, "charge": "+2", "metals_about_the_vacant_site_in_the_perfect_film": "InGaZn", "atoms_within_4_Å_of_the_defect_or_described_below,_by_their_numbers_in_this_cell,_xyz_in_Å": "the vacant site: 0.00 0.00 0.00; O 81: -0.45 -0.24 -1.73; In 18: 1.53 -0.76 -0.72; Zn 49: -0.44 0.71 1.82; O 159: 1.52 0.87 1.48; Ga 41: -0.73 1.53 -1.85; O 143: -1.97 -0.35 1.52; O 85: 1.85 -1.78 1.30; O 163: -1.97 2.04 -0.54; O 88: 0.77 2.46 -1.51; Ga 44: -2.96 0.79 0.56; O 119: 0.96 -2.52 -1.63; O 138: 2.79 0.60 -1.62; Ga 39: 1.75 -0.62 2.73; O 131: 0.09 -0.37 3.49; In 16: -1.47 -1.64 -2.92; O 141: -1.08 2.20 2.95; Ga 30: 2.45 2.43 1.81", "atoms": [{"line": "O 1s of atom 159", "is": "the most changed O within 4 Å", "neighbours_(and_how_many_O_each_metal_has)": "Ga at 1.85 Å (4 O), Ga at 1.96 Å (4 O), Zn at 2.00 Å (4 O)", "from_the_defect_Å": 2.29, "in_the_perfect_film": "Ga at 1.80 Å (4 O), Ga at 1.86 Å (4 O), In at 2.38 Å (6 O)", "moved_from_there_Å": 0.83, "initial-state_shift_in_r²SCAN_eV": 0.9, "of_which_the_change_from_the_perfect_film_eV": 0.8, "shift_with_the_hole_eV": {"r²SCAN": 0.85, "LAK": 0.89, "HSE06": 0.87}}, {"line": "In 3d of atom 18", "is": "the most changed metal within 4 Å", "neighbours": "O at 2.06, 2.07, 2.28, 2.29 and 2.40 Å; nearest metal Ga at 3.21 Å", "from_the_defect_Å": 1.85, "in_the_perfect_film": "O at 2.06, 2.15, 2.19, 2.20, 2.21 and 2.38 Å; nearest metal Ga at 3.11 Å", "moved_from_there_Å": 0.49, "initial-state_shift_in_r²SCAN_eV": 0.48, "of_which_the_change_from_the_perfect_film_eV": 0.74, "shift_with_the_hole_eV": {"r²SCAN": 0.35, "LAK": 0.36, "HSE06": 0.39}}], "other_atoms_within_4_Å": {"columns": "the atom (and its neighbours), its distance from the defect in Å, its initial-state shift in r²SCAN, and the change in that from the perfect film, in eV", "rows": ["O 81 (In2Ga) 1.81 0.26 0.28", "Zn 49 (4 O) 2.01 0.45 0.69", "Ga 41 (4 O) 2.51 0.00 0.13", "O 143 (GaZn2) 2.51 0.01 0.42", "O 85 (In3Ga) 2.88 0.36 0.40", "O 163 (InGa2Zn) 2.89 0.47 -0.11", "O 88 (In2Ga) 2.99 -0.39 -0.11", "Ga 44 (4 O) 3.12 0.07 -0.06", "O 119 (In3) 3.15 -0.52 0.07", "O 138 (In2Ga) 3.28 -0.52 -0.21", "Ga 39 (4 O) 3.30 0.29 0.43", "O 131 (InGaZn2, was InGaZn) 3.51 -0.22 0.05", "In 16 (4 O) 3.66 0.24 0.04", "O 141 (InZn3) 3.84 0.28 0.24", "Ga 30 (4 O) 3.90 0.35 0.15"]}, "initial-state_shifts_in_r²SCAN_of_the_cell's_95_O": {"mean_change_from_the_perfect_film_of_the_10_within_4_Å_eV": 0.18, "greatest_eV": {"here": 0.9, "at_the_same_sites_in_the_perfect_film": 0.82}, "number_over_+0.8_eV": {"here": 1, "at_the_same_sites_in_the_perfect_film": 1}}, "rough_addition_to_the_shifts_beside_the_defect_if_it_were_alone,_with_no_background_or_free_carriers,_as_a_point_charge_in_the_film's_calculated_static_permittivity_eV": 0.42, "mean_seconds_for_one_hole_on_16_vCPUs,_with_the_last_two_starting_from_r²SCAN's_orbitals": {"the start in PBEsol": 260, "r²SCAN": 474, "LAK": 513, "HSE06": 2676}, "run_times": ["r²SCAN ground state, with core levels and field gradients, in VASP, 2 runs (167 to 168 atoms): 705 to 793 s each on 16 vCPUs (AMD EPYC).", "single points with a core hole in r²SCAN, then LAK, then HSE06, in VASP, 2 runs (167 atoms): 3,761 to 4,088 s each on 16 vCPUs (Intel Xeon).", "LAK ground state, with core levels and field gradients, in VASP (167 atoms): 1,006 s on 16 vCPUs (AMD EPYC).", "HSE06 ground state, with core levels and field gradients, in VASP (167 atoms): 3,090 s on 16 vCPUs (Intel Xeon)."]}